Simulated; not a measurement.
{"material": "amorphous SiO₂/largely crystalline HfO₂ with an oxide layer of 50% Ba and 50% La, at 3.6×10¹⁴ cations/cm²", "family": "thinner and thicker dipole layers between amorphous silica and largely crystalline hafnia", "design": {"dopant": "La", "codopant": "Ba", "share": 50, "cations": 4}, "added_cations_1e14_per_cm2": {"Ba": 1.81, "La": 1.81}, "method": "Learned potentials made this structure. NEP89 quenched the two films, and PET-MAD relaxed them, and then, with every mass set to 25 u, melted the middle of the stack at 5000 K, held it at 3200 K for 4.5 ps, cooled it to 1400 K in 9 ps and then to 100 K, and relaxed it. r²SCAN at 500 eV (PAW, Γ point, dipole correction) then relaxed it for up to 12 steps, towards 0.12 eV/Å. Atoms tagged 0 stayed where the potentials put them, and those tagged 2 moved as one body. The undoped stacks' and crystalline oxides' values were calculated beforehand in the DFT code, with the same PAW files. A threshold shift is the vacuum step of a blank, which is the same stack with a layer of HfO₂, less this stack's. The blank's layer has as many cations as this one. What HSE06 adds to the blank is taken from a blank with eight. No cell was tested for whether bonds still join the silica to the hafnia.", "check_against_measurements": "At this dose the method failed its check. With La, Al and Y, mean shifts from the blank were 0.165 V off, where predicting no shift gives 0.166, though the three came out in the measured order. From the stack with no layer, which wasn't the check's zero, they were 0.05 V off. The measured values were interpolated or scaled from other doses, and the other elements and quantities are unchecked at this one. No measured shift was compared for Ba. Measured with La alone, in other stacks: −55 mV for each 10¹⁴/cm² (Suarez-Segovia et al., IEEE Electron Device Letters), and −0.35 V from a cap of unknown dose (Sato et al., VLSI Symposium 2008).", "limits": "There is no silicon channel, gate metal or fixed charge, and the layer was put at the interface by hand. The potentials have no explicit long-range electrostatics. PET-MAD's energies favour large dipoles more than r²SCAN's do, so it probably exaggerates differences between layers. The slab's free faces can set its gap. The melt's height is fixed by an assumed volume for each oxide, which the added thickness mostly repeats.", "note": "This is one small glass. Its step scatters from glass to glass by 0.6 to 1.2 V, depending on the layer, so only the mean of many is a prediction. A state's shares are as the DFT code divides it among the atoms, and another division would give other shares.", "zero_of_the_shifts": "The blank only adds HfO₂ to HfO₂, which should shift nothing, yet its vacuum step lies 0.21 ± 0.05 V from that of the stack with no layer, for an unknown cause. So the zero of these shifts is unsure by about that much, and those from the blank were mostly more negative than the measured ones.", "threshold_shift_of_all_cells_V": {"mean": -0.642, "standard_error": 0.069, "cells": 128, "mean_from_the_stack_with_no_layer": -0.429}, "r2SCAN": {"vacuum_step_hafnia_less_silica_eV": -0.033, "slab_gap_eV": 3.754, "highest_filled_state_shares": {"O": 0.95, "Si": 0.0, "Hf": 0.05, "Ba": 0.0, "La": 0.0}, "lowest_empty_state_shares": {"O": 0.47, "Si": 0.03, "Hf": 0.39, "Ba": 0.0, "La": 0.09}, "threshold_shift_V": -0.953, "largest_force_left_eV_per_angstrom": 0.203, "dopants": {"Ba": {"effective_coordination_number": 5.79, "oxygen_bond_angstrom": 2.74, "share_of_its_oxygens_on_Si": 0.55, "share_of_its_oxygens_on_Hf": 0.73}, "La": {"effective_coordination_number": 4.53, "oxygen_bond_angstrom": 2.386, "share_of_its_oxygens_on_Si": 0.36, "share_of_its_oxygens_on_Hf": 0.82}}, "Si_O_Si_bridges": 43, "oxygens_on_one_Si": 10, "O_O_bonds": 0}, "structure_from_the_learned_potentials": {"cell_angstrom": [10.5, 10.5, 28.0], "elements": "O O Si O O O O O O Si Si O Si Si Si O O O Si O O O Si O O O Si Si O O Si O O O Si O Si O O Si O O O O O Si O Si O Si Si O O Si Si Si O O O O O Si O O O O Si Si O O O O Hf Hf O Hf O O Hf O Hf O O Hf Hf O Hf O Hf O O O O O O Hf O O O O O Hf O Hf O O Hf Hf O O Hf O O O O O O O O O Hf O O O O Hf O O Hf Hf Hf O O Hf O Hf Hf O O O O O Hf O O O O Ba La O O Ba La", "tags": "100001000111110101000100000111101001000111011101100111001001000100101010111212121111222121222211111122111121212122212122121122121111222222221122111111111", "positions_angstrom": [[5.28, 4.654, 10.117], [2.27, 1.735, 8.374], [4.449, 5.534, 6.176], [8.019, 7.15, 5.183], [8.524, 3.012, 6.408], [10.364, 5.286, 10.418], [5.318, 6.712, 5.435], [0.569, 9.319, 8.624], [6.514, 10.289, 7.674], [2.827, 0.739, 9.561], [3.036, 7.201, 11.861], [5.806, 8.806, 9.727], [2.101, 0.247, 15.849], [0.65, 1.466, 11.526], [6.81, 8.898, 8.491], [3.369, 9.941, 16.47], [5.598, 1.404, 5.811], [8.342, 9.021, 9.134], [6.651, 0.181, 6.076], [6.735, 7.722, 7.381], [9.37, 0.597, 7.827], [5.062, 1.093, 13.128], [8.494, 4.187, 7.52], [1.124, 5.967, 8.299], [9.398, 8.479, 6.874], [2.342, 7.92, 7.152], [1.857, 1.486, 6.786], [9.686, 3.807, 10.15], [4.136, 1.175, 10.4], [1.998, 7.365, 13.064], [7.279, 3.197, 12.076], [7.057, 4.287, 8.221], [3.943, 3.125, 12.224], [2.818, 5.676, 6.082], [5.484, 4.293, 8.566], [1.452, 2.528, 12.513], [4.62, 2.615, 6.308], [8.17, 0.663, 5.639], [8.886, 5.684, 7.104], [5.733, 8.454, 11.289], [0.966, 0.331, 17.062], [6.283, 6.89, 11.41], [1.88, 10.378, 6.554], [4.066, 5.921, 12.102], [0.029, 2.506, 10.476], [1.375, 5.663, 9.92], [4.791, 5.529, 7.771], [2.449, 3.804, 12.252], [4.137, 8.414, 11.727], [1.972, 9.331, 7.787], [1.638, 6.504, 6.832], [8.354, 3.847, 11.053], [10.123, 0.622, 12.339], [5.509, 5.452, 11.494], [9.27, 1.555, 6.504], [6.573, 7.714, 5.761], [2.114, 7.004, 10.505], [0.367, 1.914, 6.227], [4.869, 4.063, 5.576], [6.278, 2.288, 11.158], [4.868, 2.918, 7.91], [9.285, 6.987, 6.222], [3.149, 9.836, 8.779], [6.331, 4.51, 12.546], [9.59, 3.572, 8.548], [6.321, 9.27, 5.289], [4.823, 1.83, 11.704], [9.541, 9.507, 8.13], [1.699, 0.532, 10.702], [3.066, 2.214, 5.989], [2.199, 4.465, 10.742], [0.346, 6.641, 5.831], [4.35, 10.046, 18.2], [8.442, 4.526, 18.619], [8.835, 0.793, 16.678], [3.11, 0.642, 21.279], [6.493, 9.964, 18.206], [8.359, 9.733, 20.801], [4.042, 6.289, 17.24], [6.608, 7.328, 22.814], [9.832, 9.66, 16.01], [6.388, 1.652, 15.548], [0.118, 3.273, 18.119], [6.877, 0.274, 13.967], [10.109, 5.889, 21.291], [3.105, 4.515, 22.764], [8.363, 3.224, 22.387], [3.66, 6.728, 15.319], [4.861, 8.476, 22.385], [6.081, 6.744, 16.518], [1.361, 7.005, 20.998], [4.858, 1.76, 20.994], [4.86, 7.007, 20.996], [3.107, 9.765, 22.747], [2.69, 3.103, 18.782], [7.07, 1.272, 17.394], [2.918, 0.458, 19.186], [2.575, 1.758, 15.457], [8.574, 8.141, 16.913], [10.115, 5.678, 19.132], [10.108, 7.327, 22.813], [3.11, 5.888, 21.291], [1.956, 5.648, 16.845], [1.125, 1.544, 18.673], [4.692, 4.336, 17.102], [10.043, 0.766, 19.284], [6.608, 5.892, 21.288], [1.677, 6.236, 14.825], [10.113, 2.075, 22.807], [8.729, 9.962, 14.406], [8.36, 8.479, 22.386], [4.953, 1.572, 17.892], [8.364, 4.484, 20.808], [1.364, 1.759, 20.989], [1.355, 9.731, 20.8], [7.067, 2.961, 18.543], [6.612, 9.771, 22.757], [10.446, 5.184, 14.742], [4.865, 9.732, 20.801], [10.114, 4.517, 22.765], [9.085, 6.425, 15.584], [3.109, 2.072, 22.814], [7.011, 6.034, 19.033], [6.055, 9.484, 15.117], [4.855, 4.481, 20.808], [4.859, 3.224, 22.389], [8.457, 4.926, 16.734], [6.61, 4.518, 22.759], [4.644, 3.349, 18.808], [6.841, 7.794, 17.962], [1.382, 4.798, 18.613], [3.23, 5.697, 19.106], [8.358, 7.008, 20.996], [10.111, 0.64, 21.281], [6.609, 2.078, 22.81], [1.36, 8.475, 22.385], [6.609, 0.642, 21.282], [3.112, 7.325, 22.817], [10.109, 9.769, 22.756], [8.361, 1.759, 20.994], [0.219, 7.696, 15.39], [7.988, 6.893, 14.098], [1.362, 3.224, 22.387], [1.36, 4.48, 20.806], [6.582, 9.321, 12.341], [4.703, 8.018, 18.206], [7.798, 2.336, 13.309], [9.996, 8.669, 12.557], [4.453, 2.81, 15.012], [1.044, 10.14, 14.78], [2.378, 4.603, 13.653], [10.15, 2.558, 14.708], [5.79, 7.468, 14.324]]}, "structure_after_r2SCAN": {"cell_angstrom": [10.5, 10.5, 28.0], "elements": "O O Si O O O O O O Si Si O Si Si Si O O O Si O O O Si O O O Si Si O O Si O O O Si O Si O O Si O O O O O Si O Si O Si Si O O Si Si Si O O O O O Si O O O O Si Si O O O O Hf Hf O Hf O O Hf O Hf O O Hf Hf O Hf O Hf O O O O O O Hf O O O O O Hf O Hf O O Hf Hf O O Hf O O O O O O O O O Hf O O O O Hf O O Hf Hf Hf O O Hf O Hf Hf O O O O O Hf O O O O Ba La O O Ba La", "tags": "100001000111110101000100000111101001000111011101100111001001000100101010111212121111222121222211111122111121212122212122121122121111222222221122111111111", "positions_angstrom": [[5.241, 4.623, 10.108], [2.27, 1.735, 8.374], [4.449, 5.534, 6.176], [8.019, 7.15, 5.183], [8.524, 3.012, 6.408], [10.382, 5.277, 10.413], [5.318, 6.712, 5.435], [0.569, 9.319, 8.624], [6.514, 10.289, 7.674], [2.81, 0.725, 9.551], [3.032, 7.112, 11.848], [5.799, 8.798, 9.717], [1.909, -0.165, 15.462], [0.595, 1.396, 11.469], [6.81, 8.898, 8.491], [3.23, 9.512, 15.94], [5.598, 1.404, 5.811], [8.343, 9.017, 9.127], [6.651, 0.181, 6.076], [6.735, 7.722, 7.381], [9.37, 0.597, 7.827], [5.072, 0.976, 12.985], [8.494, 4.187, 7.52], [1.124, 5.967, 8.299], [9.398, 8.479, 6.874], [2.342, 7.92, 7.152], [1.857, 1.486, 6.786], [9.704, 3.798, 10.145], [4.141, 1.156, 10.319], [1.934, 7.273, 12.989], [7.281, 3.144, 11.986], [7.057, 4.287, 8.221], [3.92, 3.045, 12.167], [2.818, 5.676, 6.082], [5.484, 4.293, 8.566], [1.434, 2.401, 12.47], [4.62, 2.615, 6.308], [8.17, 0.663, 5.639], [8.886, 5.684, 7.104], [5.7, 8.388, 11.268], [0.86, -0.243, 16.758], [6.256, 6.835, 11.332], [1.88, 10.378, 6.554], [4.067, 5.853, 12.125], [0.053, 2.5, 10.434], [1.396, 5.61, 9.903], [4.791, 5.529, 7.771], [2.409, 3.684, 12.187], [4.109, 8.344, 11.719], [1.972, 9.331, 7.787], [1.638, 6.504, 6.832], [8.353, 3.842, 11.0], [9.997, 0.532, 12.142], [5.505, 5.398, 11.499], [9.27, 1.555, 6.504], [6.573, 7.714, 5.761], [2.169, 6.932, 10.457], [0.367, 1.914, 6.227], [4.869, 4.063, 5.576], [6.27, 2.269, 11.05], [4.868, 2.918, 7.91], [9.285, 6.987, 6.222], [3.149, 9.836, 8.779], [6.336, 4.423, 12.497], [9.59, 3.572, 8.548], [6.321, 9.27, 5.289], [4.832, 1.792, 11.616], [9.541, 9.507, 8.13], [1.68, 0.481, 10.665], [3.066, 2.214, 5.989], [2.198, 4.378, 10.684], [0.346, 6.641, 5.831], [4.192, 9.709, 17.7], [8.111, 4.161, 18.294], [8.674, 0.552, 16.395], [2.952, 0.087, 20.93], [6.304, 9.675, 18.1], [8.201, 9.179, 20.451], [3.926, 5.959, 17.013], [6.45, 6.774, 22.465], [9.653, 9.352, 15.808], [6.418, 1.771, 15.25], [0.27, 2.734, 17.46], [6.955, 0.306, 13.821], [9.951, 5.335, 20.941], [2.947, 3.961, 22.415], [8.205, 2.67, 22.038], [3.54, 6.588, 15.172], [4.703, 7.922, 22.035], [6.006, 6.543, 16.363], [1.203, 6.451, 20.649], [4.7, 1.206, 20.644], [4.702, 6.453, 20.647], [2.949, 9.211, 22.398], [2.598, 2.612, 18.549], [6.84, 0.888, 17.0], [2.794, -0.058, 18.8], [2.299, 1.394, 15.235], [8.368, 7.867, 16.771], [9.93, 5.039, 18.778], [9.95, 6.773, 22.464], [2.952, 5.334, 20.941], [1.836, 5.307, 16.589], [1.04, 1.046, 18.328], [4.586, 4.025, 16.801], [9.917, 0.34, 18.927], [6.45, 5.337, 20.938], [1.514, 6.081, 14.686], [9.955, 1.52, 22.458], [8.614, 9.678, 14.157], [8.202, 7.925, 22.036], [4.706, 1.242, 17.333], [8.206, 3.929, 20.458], [1.206, 1.205, 20.639], [1.197, 9.176, 20.451], [6.795, 2.56, 18.235], [6.454, 9.217, 22.407], [10.256, 5.08, 14.41], [4.707, 9.178, 20.452], [9.956, 3.963, 22.416], [8.848, 6.167, 15.373], [2.951, 1.517, 22.465], [6.753, 5.595, 18.734], [6.108, 9.741, 15.312], [4.697, 3.927, 20.459], [4.701, 2.67, 22.04], [8.348, 4.515, 16.408], [6.452, 3.964, 22.409], [4.515, 2.975, 18.487], [6.694, 7.552, 17.883], [1.259, 4.269, 18.264], [3.125, 5.17, 18.793], [8.2, 6.454, 20.647], [9.953, 0.086, 20.932], [6.451, 1.523, 22.461], [1.202, 7.92, 22.036], [6.451, 0.088, 20.933], [2.954, 6.771, 22.467], [9.951, 9.215, 22.406], [8.203, 1.205, 20.645], [0.017, 7.447, 15.302], [7.68, 6.758, 13.999], [1.204, 2.669, 22.037], [1.202, 3.925, 20.456], [6.497, 9.258, 12.348], [4.522, 7.711, 17.934], [7.85, 2.191, 13.125], [10.021, 8.579, 12.362], [4.252, 2.487, 14.926], [0.82, 9.797, 14.407], [2.298, 4.494, 13.564], [10.105, 2.502, 14.794], [5.615, 7.651, 14.381]]}, "run_times": ["melt and quench of 2 cells with the learned potential PET-MAD, 64 runs (153 atoms): 1,863 to 4,908 s each on 4 vCPUs (AMD EPYC, Intel Xeon).", "r²SCAN relaxation, 128 runs (153 atoms): 119 to 816 s each on 16 vCPUs (AMD EPYC, Intel Xeon).", "HSE06 single point, 4 runs (153 atoms): 329 to 444 s each on 16 vCPUs (AMD EPYC)."]}